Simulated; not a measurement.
{"formula": "Ba2In2Si3O10S", "space_group": "Pca2_1", "property": "orbital make-up of the electronic states", "method": {"name": "r²SCAN, with Löwdin's projections of the states", "program": "our DFT code", "known_error": "In our tests on 61 crystals, our DFT code and VASP agreed within 0.05 eV on a centre and 1 point on a share nine times in ten, but another choice of orbitals often changes a share by 10 to 60% of itself, and typically moves a centre by 0.1 eV, or by 0.3 for an early metal's d and 0.7 for a metal's p."}, "notes": ["Our DFT code projects the states on free atoms' orbitals, made orthogonal by Löwdin's method, and our own script averages over energy, so counts and shares are approximate.", "A shell's centre is the mean energy of the middle 80% of its filled states, over all its element's atoms, and its marks are the means around their 10% and 90% points. Its count includes its share of the bonds, so a formally empty shell has one too.", "Energies are from the valence-band top, and states are counted down to −12 eV, or −17 for Ba 5p and In 5s. A shell may have gaps between its marks, so its centre is a mean and needn't be a level. Weight in a distant band can pull a mark far out, and the centre too.", "The shares of the highest filled and the lowest empty state are means over any states that are degenerate with them. Those within 0.3 eV can differ, since a flatter band nearby can outweigh that state.", "The empty d shell of Ba is projected on for the shares, and not for the counts.", "The d shell of Ba is wide enough to take in part of the neighbours' states, so its weight in the filled states can be too high.", "These states are calculated without spin–orbit coupling, which would split Ba 5p and In 5p.", "The remaining notes are on the crystal's structure and ground state.", "The gap in r²SCAN is typically 20 to 30% too narrow, by our tests."], "caution": "Some of these results are doubtful; see the notes after them.", "values": {"filled_shells": {"Ba 5p": {"electrons_per_atom": 5.9, "centre_eV": -10.57, "lower_mark_eV": -10.9, "upper_mark_eV": -9.7}, "In 5s": {"electrons_per_atom": 0.6, "centre_eV": -5.37, "lower_mark_eV": -8.7, "upper_mark_eV": -2.4}, "In 5p": {"electrons_per_atom": 0.9, "centre_eV": -4.16, "lower_mark_eV": -10.4, "upper_mark_eV": -1.3}, "Si 3p": {"electrons_per_atom": 0.9, "centre_eV": -4.32, "lower_mark_eV": -7.2, "upper_mark_eV": -2.0}, "O 2p": {"electrons_per_atom": 5.2, "centre_eV": -2.66, "lower_mark_eV": -5.9, "upper_mark_eV": -0.8}, "S 3p": {"electrons_per_atom": 4.9, "centre_eV": -0.77, "lower_mark_eV": -3.5, "upper_mark_eV": 0.0}}, "shares_within_0.3_eV_of_the_valence_band_top_percent": {"S 3p": 67, "O 2p": 24, "Ba 5d": 4, "In 5p": 1, "the rest": 4}, "shares_within_0.3_eV_of_the_conduction_band_bottom_percent": {"In 5s": 38, "O 2p": 10, "S 3p": 3, "In 5p": 2, "Ba 5d": 2, "Si 3p": 1, "the rest": 45}, "shares_of_the_highest_filled_state_percent": {"S 3p": 74, "O 2p": 17, "Ba 5d": 5, "the rest": 3}, "shares_of_the_lowest_empty_state_percent": {"In 5s": 36, "O 2p": 8, "S 3p": 2, "Ba 5d": 1, "Si 3p": 1, "In 5p": 1, "the rest": 50}}, "structure": {"cell": {"a": 23.124, "b": 5.307, "c": 8.812}, "sites": [["Ba", "4a", 0.0936, 0.1276, 0], ["Ba", "4a", 0.2248, 0.1432, 0.3487], ["In", "4a", 0.0646, 0.1187, 0.5187], ["In", "4a", 0.1516, 0.5443, 0.6792], ["Si", "4a", 0.0121, 0.6284, 0.7426], ["Si", "4a", 0.1071, 0.6213, 0.3047], ["Si", "4a", 0.2037, 0.6197, 0.0543], ["O", "4a", 0.0114, 0.7655, 0.9066], ["O", "4a", 0.0141, 0.8249, 0.6029], ["O", "4a", 0.0503, 0.5175, 0.2154], ["O", "4a", 0.0633, 0.4162, 0.7328], ["O", "4a", 0.1067, 0.9221, 0.3237], ["O", "4a", 0.1164, 0.4535, 0.4569], ["O", "4a", 0.1609, 0.5258, 0.1963], ["O", "4a", 0.1776, 0.4781, 0.905], ["O", "4a", 0.2032, 0.9204, 0.0502], ["O", "4a", 0.2352, 0.4807, 0.5901], ["S", "4a", 0.1532, 0.0051, 0.6746]], "relaxed_in": "r²SCAN", "starting_structure": "a calculated one from the Materials Project"}, "ground_state": {"method": "r²SCAN", "program": "our DFT code", "energy_above_hull_meV_per_atom": 0, "magnetic_order": "none"}, "notes_on_the_results": {"notes": ["What a shell has below the lowest energy that is counted, as in the 2s bands of N, O and F, is left out, so its count can be short. That limit may run through a band here, so the marks and centres of In 5p may depend on it.", "The highest energy at which Ba 5p holds most of the states is −10.00 eV, and the next band begins 1.50 eV above that.", "The rest of the states lies in shells that aren't named, such as most elements' outer s, or in no orbital, as between the atoms. At the conduction-band bottom it is so large that the named shells are a poor description. Most metals' empty p shells aren't projected on, so their neighbours' counts and shares take in part of that weight."]}, "run_times": {"this_property": ["Our DFT code, r²SCAN single point with density of states, 2 runs (72 atoms, 45 k-points, 231-point k-mesh for the density of states): 12 to 13 min each on 16 vCPUs (AMD EPYC).", "Of these, the runs added for the analysis of the shells (methods run: r²SCAN) used 3.4 vCPU-hours.", "Of these, the runs added for the analysis of the band edges (methods run: r²SCAN) used 3.1 vCPU-hours.", "A calculation may also rest on runs that weren't added for it."]}}